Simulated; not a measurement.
{"material": "Sr₀.₅Ca₀.₅Zr₀.₅Sn₀.₅O₃/KNbO₃ on Ba₀.₅Ca₀.₅SnO₃(001)", "family": "junctions of perovskite oxides", "design": {"substrate": "Ba0.5Ca0.5SnO3", "face": "001", "first": "Sr0.5Ca0.5Zr0.5Sn0.5O3", "second": "KNbO3"}, "junction": "Sr₀.₅Ca₀.₅Zr₀.₅Sn₀.₅O₃/KNbO₃ on Ba₀.₅Ca₀.₅SnO₃(001)", "structure": "perovskite", "substrate": "Ba₀.₅Ca₀.₅SnO₃", "face": "(001)", "method": {"program": "dft", "version": "0.2.0 for most permittivities and relaxations of superlattices", "settings": "PAW at 520 eV. Each layer is relaxed in r²SCAN as a strained bulk crystal. Its band edges are those of a dielectric-dependent hybrid, which is PBE0 with its share of exact exchange set once to the inverse of the layer's electronic permittivity in r²SCAN. r²SCAN adds the shifts from a finer k-mesh and from spin–orbit coupling. The potentials at the atoms of an r²SCAN superlattice line up the two layers, whose middles are held while the interfaces relax, and the barriers are the mean of its two interfaces'."}, "check_against_measurements": {"summary": "The barrier for holes was compared with five measured junctions (Schafranek et al., 2011; Treske et al., 2015; Baniecki et al., 2017; Kim et al., 2019; Hoffmann et al., 2026), which are too few for a verdict. Two of the five are photoemission values that their authors think 0.3 and 0.4 eV too small, and two more junctions were left out since laboratories disagree. Its mean error was 0.58 eV in a value, more than the measured values' mean size of 0.34 eV, and 0.43 eV in a change between two junctions, which beats predicting no change (0.73 eV) only through one of the five. Two barriers calculated as 1.1 eV were measured as 0.16 and 0.30 eV, and one calculated as −0.54 eV as 0.15 eV. HSE06, which hadn't been chosen beforehand, did better on the same five, with 0.37 eV in a value and 0.16 eV in a change. The barrier for electrons did worse than predicting no change, with a mean error of 1.2 eV on six junctions, whose values were derived from valence offsets and gaps, or from tunnelling fits that their authors call underestimates (Kim et al., 2017 and 2019; Cho et al., 2021). Alloys and the gaps are unchecked.", "properties": {"barrier for holes": {"bar": "missed, with too few cases, an error in a change of 0.43 eV, against a bar of 0.35 and 0.73 for predicting no change, and an error in a value of 0.58 eV, against a bar of 0.17", "least_change_taken_as_resolved": "0.75 eV"}}, "failed": {"barrier for electrons": "an error in a change of 0.83 eV, against a bar of 0.13 and 0.27 for predicting no change"}}, "warnings": "An alloy is one small ordered cell, the interfaces are undoped, and the atoms don't vibrate. Whether a layer could be grown, or would relax its strain, separate or take another structure, is untested. Each bulk layer keeps a centre of inversion, so a ferroelectric is calculated unpolarised. The superlattice's free planes can polarise. In five junctions with a titanate, barring their moves in the plane changed the r²SCAN line-up by up to 0.05 eV. Relaxed in the DFT code's r²SCAN, eleven alloys' lattice constants lay from 0.1% below to 0.8% above the interpolated ones, so an alloy's strains can be out by that much. Two B cations in equal amounts are in rock-salt order, whose gap may be far from a random alloy's. The layers share an AO plane at one interface and a BO₂ plane at the other, and the barriers are the mean of the two. Those planes leave no charge even where the cations' valences differ, so any electron gas is left out.", "definitions": "The barrier for electrons is the second layer's conduction edge less the first's, and that for holes is the first's valence edge less the second's. Of the four methods, the last is the result, and the only one that the check against measurements speaks of. The substrate only sets the lattice in the plane. Strain is positive under tension, against a lattice that in an alloy is interpolated linearly between calculated ones.", "barriers_from_the_first_layer_into_the_second_eV": {"r²SCAN": {"electrons": -2.614, "holes": -0.272}, "HSE06": {"electrons": -2.736, "holes": -0.35}, "dielectric-dependent hybrid": {"electrons": -2.94, "holes": -0.806}, "that hybrid with spin–orbit coupling": {"electrons": -2.978, "holes": -0.808}}, "calculated_alignment": "straddling (type I)", "layers": [{"material": "Sr₀.₅Ca₀.₅Zr₀.₅Sn₀.₅O₃", "is_an_ordered_model_of_an_alloy": true, "strains_along_the_cell_vectors_in_the_plane_percent": [0.3, 0.3], "principal_strains_in_the_plane_percent": [0.3, 0.3], "strain_along_the_growth_percent": 0.01, "mean_bonds_A": {"Zr–O": 2.094, "Sn–O": 2.067}, "mean_B_O_B_angles_degrees": {"in the plane": 152.4, "across the plane": 151.7}, "electronic_permittivity_r2scan": 4.02, "share_of_exact_exchange": 0.249, "orbitals_of_the_edges_r2scan": {"valence": {"O 2p": 0.985}, "conduction": {"O 2s": 0.096, "O 2p": 0.108, "Zr 5s": 0.012, "Zr 4d": 0.488, "Sn 5s": 0.294}}, "gap_eV": {"r²SCAN": 4.762, "HSE06": 5.834, "dielectric-dependent hybrid": 6.587, "that hybrid with spin–orbit coupling": 6.589}, "structure_before_relaxing_A": {"symbols": ["O", "O", "O", "O", "O", "O", "O", "O", "O", "O", "O", "O", "Zr", "Sn", "Sn", "Zr", "Sr", "Ca", "Sr", "Ca"], "cell": [[5.717, 0.0, 0.0], [0.0, 5.717, 0.0], [0.0, 0.0, 8.046609]], "positions": [[1.286325, 1.572175, -0.201166], [4.144825, 1.286325, 0.201166], [1.572175, 4.430675, -0.201166], [4.430675, 4.144825, 0.201166], [0.285849, 0.0, 2.011652], [2.572651, 2.8585, 2.011652], [1.286325, 1.572175, 4.22447], [4.144825, 1.286325, 3.822139], [1.572175, 4.430675, 4.22447], [4.430675, 4.144825, 3.822139], [-0.285849, 0.0, 6.034957], [3.144349, 2.8585, 6.034957], [0.0, 0.0, 0.0], [2.8585, 2.8585, 0.0], [0.0, 0.0, 4.023305], [2.8585, 2.8585, 4.023305], [2.8585, 0.0, 2.011652], [0.0, 2.8585, 2.011652], [2.8585, 0.0, 6.034957], [0.0, 2.8585, 6.034957]]}, "structure_after_relaxing_A": {"symbols": ["O", "O", "O", "O", "O", "O", "O", "O", "O", "O", "O", "O", "Zr", "Sn", "Sn", "Zr", "Sr", "Ca", "Sr", "Ca"], "cell": [[5.717, 0.0, 0.0], [0.0, 5.717, 0.0], [-0.007602, -0.000195, 8.061789]], "positions": [[1.174741, 1.694628, 7.640304], [4.034672, 1.19812, 0.273214], [1.674726, 4.518685, 7.788574], [4.534658, 4.022177, 0.421485], [0.417797, 0.252413, 2.030484], [2.329551, 2.893124, 2.000194], [1.154428, 1.680205, 4.442685], [4.055527, 1.184772, 3.749605], [1.653871, 4.532033, 4.312184], [4.55497, 4.0366, 3.619104], [5.291601, -0.252608, 6.031304], [3.379847, 2.823681, 6.061595], [0.0, -0.0, 0.0], [2.8585, 2.8585, 0.0], [-0.003801, -9.8e-05, 4.030894], [2.854699, 2.858402, 4.030894], [2.892522, -0.195074, 2.009423], [-0.036347, 2.644798, 2.025777], [2.816876, 0.194879, 6.052366], [0.028745, 3.072007, 6.036012]]}}, {"material": "KNbO₃", "is_an_ordered_model_of_an_alloy": false, "strains_along_the_cell_vectors_in_the_plane_percent": [1.15, 1.15], "principal_strains_in_the_plane_percent": [1.15, 1.15], "strain_along_the_growth_percent": -0.42, "mean_bonds_A": {"Nb–O": 2.011}, "mean_B_O_B_angles_degrees": {"in the plane": 180.0, "across the plane": 180.0}, "electronic_permittivity_r2scan": 5.8, "share_of_exact_exchange": 0.172, "orbitals_of_the_edges_r2scan": {"valence": {"O 2p": 1.0}, "conduction": {"Nb 4d": 1.0}}, "gap_eV": {"r²SCAN": 1.875, "HSE06": 2.748, "dielectric-dependent hybrid": 2.841, "that hybrid with spin–orbit coupling": 2.803}, "structure_before_relaxing_A": {"symbols": ["O", "O", "O", "O", "O", "O", "O", "O", "O", "O", "O", "O", "Nb", "Nb", "Nb", "Nb", "K", "K", "K", "K"], "cell": [[5.717, 0.0, 0.0], [0.0, 5.717, 0.0], [0.0, 0.0, 7.937356]], "positions": [[1.286325, 1.572175, -0.198462], [4.144825, 1.286325, 0.198462], [1.572175, 4.430675, -0.198462], [4.430675, 4.144825, 0.198462], [0.285809, 0.0, 1.984339], [2.572691, 2.8585, 1.984339], [1.286325, 1.572175, 4.16714], [4.144825, 1.286325, 3.770216], [1.572175, 4.430675, 4.16714], [4.430675, 4.144825, 3.770216], [-0.285809, 0.0, 5.953017], [3.144309, 2.8585, 5.953017], [0.0, 0.0, 0.0], [2.8585, 2.8585, 0.0], [0.0, 0.0, 3.968678], [2.8585, 2.8585, 3.968678], [2.8585, 0.0, 1.984339], [0.0, 2.8585, 1.984339], [2.8585, 0.0, 5.953017], [0.0, 2.8585, 5.953017]]}, "structure_after_relaxing_A": {"symbols": ["O", "O", "O", "O", "O", "O", "O", "O", "O", "O", "O", "O", "Nb", "Nb", "Nb", "Nb", "K", "K", "K", "K"], "cell": [[5.717, 0.0, 0.0], [0.0, 5.717, 0.0], [0.0, 0.0, 7.958232]], "positions": [[1.429242, 1.429255, 7.957947], [4.287742, 1.429245, 0.000285], [1.429258, 4.287755, 7.957947], [4.287758, 4.287745, 0.000285], [0.000413, -3e-06, 1.989558], [2.858087, 2.858497, 1.989558], [1.429242, 1.429255, 3.979401], [4.287742, 1.429245, 3.978831], [1.429258, 4.287755, 3.979401], [4.287758, 4.287745, 3.978831], [5.716587, 3e-06, 5.968674], [2.858913, 2.858503, 5.968674], [0.0, 0.0, 0.0], [2.8585, 2.8585, 0.0], [0.0, 0.0, 3.979116], [2.8585, 2.8585, 3.979116], [2.8585, 6e-06, 1.989558], [-0.0, 2.858506, 1.989558], [2.8585, -6e-06, 5.968674], [0.0, 2.858494, 5.968674]]}}], "superlattice": {"thicknesses_A": {"KNbO₃": 21.9, "Sr₀.₅Ca₀.₅Zr₀.₅Sn₀.₅O₃": 26.2}, "atoms_held": [1, 3, 6, 8, 11, 14, 17, 20, 23, 26, 29, 31, 34, 36, 39, 42, 45, 48, 51, 53, 56, 59, 63, 66, 70, 73, 76, 79, 82, 85, 89, 92, 95, 98, 102, 105, 108, 111, 115, 118], "structure_before_relaxing_A": {"symbols": ["O", "O", "O", "O", "O", "O", "O", "O", "O", "O", "O", "O", "O", "O", "O", "O", "O", "O", "O", "O", "O", "O", "O", "O", "O", "O", "O", "O", "O", "O", "O", "O", "O", "Nb", "Nb", "Nb", "Nb", "Nb", "Nb", "Nb", "Nb", "Nb", "Nb", "Nb", "K", "K", "K", "K", "K", "K", "K", "K", "K", "K", "K", "O", "O", "O", "O", "O", "O", "O", "O", "O", "O", "O", "O", "O", "O", "O", "O", "O", "O", "O", "O", "O", "O", "O", "O", "O", "O", "O", "O", "O", "O", "O", "O", "O", "O", "O", "O", "O", "O", "O", "Zr", "Zr", "Zr", "Sn", "Sn", "Sn", "Sn", "Sn", "Sn", "Sn", "Zr", "Zr", "Zr", "Sr", "Sr", "Sr", "Ca", "Ca", "Ca", "Sr", "Sr", "Sr", "Sr", "Ca", "Ca", "Ca"], "cell": [[5.717, 0.0, 0.0], [0.0, 5.717, 0.0], [-0.024706, -0.000634, 48.085952]], "positions": [[1.404536, 1.428621, 48.085667], [1.429242, 1.429255, 7.957947], [1.429242, 1.429255, 15.916179], [4.287742, 1.429245, 7.958517], [4.287742, 1.429245, 15.916749], [1.404552, 4.287121, 48.085667], [1.429258, 4.287755, 7.957947], [1.429258, 4.287755, 15.916179], [4.287758, 4.287745, 7.958517], [4.287758, 4.287745, 15.916749], [0.000413, -3e-06, 1.989558], [0.000413, -3e-06, 9.94779], [0.000413, -3e-06, 17.906022], [2.858087, 2.858497, 1.989558], [2.858087, 2.858497, 9.94779], [2.858087, 2.858497, 17.906022], [1.429242, 1.429255, 3.979401], [1.429242, 1.429255, 11.937633], [1.429242, 1.429255, 19.895865], [4.287742, 1.429245, 3.978831], [4.287742, 1.429245, 11.937063], [4.287742, 1.429245, 19.895295], [1.429258, 4.287755, 3.979401], [1.429258, 4.287755, 11.937633], [1.429258, 4.287755, 19.895865], [4.287758, 4.287745, 3.978831], [4.287758, 4.287745, 11.937063], [4.287758, 4.287745, 19.895295], [-0.000413, 3e-06, 5.968674], [-0.000413, 3e-06, 13.926906], [2.858913, 2.858503, 5.968674], [2.858913, 2.858503, 13.926906], [2.858913, 2.858503, 21.885138], [-0.0, -0.0, 0.0], [-0.0, -0.0, 7.958232], [-0.0, -0.0, 15.916464], [2.8585, 2.8585, 7.958232], [2.8585, 2.8585, 15.916464], [-0.0, -0.0, 3.979116], [-0.0, -0.0, 11.937348], [-0.0, -0.0, 19.89558], [2.8585, 2.8585, 3.979116], [2.8585, 2.8585, 11.937348], [2.8585, 2.8585, 19.89558], [2.8585, 6e-06, 1.989558], [2.8585, 6e-06, 9.94779], [2.8585, 6e-06, 17.906022], [-0.0, 2.858506, 1.989558], [-0.0, 2.858506, 9.94779], [-0.0, 2.858506, 17.906022], [2.8585, -6e-06, 5.968674], [2.8585, -6e-06, 13.926906], [-0.0, 2.858494, 5.968674], [-0.0, 2.858494, 13.926906], [-0.0, 2.858494, 21.885138], [1.180442, 1.694774, 23.4791], [1.17284, 1.694579, 31.540889], [1.165238, 1.694384, 39.602678], [4.032771, 1.198071, 24.173799], [4.025169, 1.197876, 32.235588], [4.017567, 1.197681, 40.297377], [4.034672, 1.19812, 0.273214], [1.680427, 4.518831, 23.62737], [1.672825, 4.518636, 31.689159], [1.665223, 4.518441, 39.750948], [4.532757, 4.022128, 24.32207], [4.525155, 4.021933, 32.383859], [4.517553, 4.021738, 40.445648], [4.534658, 4.022177, 0.421485], [0.415896, 0.252364, 25.931069], [0.408294, 0.252169, 33.992858], [0.400692, 0.251974, 42.054647], [2.32765, 2.893075, 25.900779], [2.320048, 2.89288, 33.962568], [2.312446, 2.892685, 42.024357], [1.152527, 1.680156, 28.34327], [1.144925, 1.679961, 36.405059], [1.137323, 1.679766, 44.466848], [4.053626, 1.184723, 27.65019], [4.046024, 1.184528, 35.711979], [4.038422, 1.184333, 43.773768], [1.65197, 4.531984, 28.212769], [1.644368, 4.531789, 36.274558], [1.636766, 4.531594, 44.336347], [4.553069, 4.036551, 27.519689], [4.545467, 4.036356, 35.581478], [4.537865, 4.036161, 43.643267], [5.297302, 5.464538, 21.8701], [5.2897, 5.464343, 29.931889], [5.282098, 5.464148, 37.993678], [5.274496, 5.463953, 46.055467], [3.377946, 2.823632, 29.96218], [3.370344, 2.823437, 38.023969], [3.362742, 2.823242, 46.085758], [-0.001901, -4.9e-05, 23.900585], [-0.009503, -0.000244, 31.962374], [-0.017105, -0.000439, 40.024163], [2.856599, 2.858451, 23.900585], [2.848997, 2.858256, 31.962374], [2.841395, 2.858061, 40.024163], [2.8585, 2.8585, 0.0], [-0.005702, -0.000147, 27.931479], [-0.013304, -0.000342, 35.993268], [-0.020906, -0.000537, 44.055057], [2.852798, 2.858353, 27.931479], [2.845196, 2.858158, 35.993268], [2.837594, 2.857963, 44.055057], [2.890621, 5.521877, 25.910008], [2.883019, 5.521682, 33.971797], [2.875417, 5.521487, 42.033586], [5.678752, 2.644749, 25.926362], [5.67115, 2.644554, 33.988151], [5.663548, 2.644359, 42.04994], [2.822577, 0.195025, 21.891162], [2.814975, 0.19483, 29.952951], [2.807373, 0.194635, 38.01474], [2.799771, 0.19444, 46.076529], [0.026844, 3.071958, 29.936597], [0.019242, 3.071763, 37.998386], [0.01164, 3.071568, 46.060175]]}, "structure_after_relaxing_A": {"symbols": ["O", "O", "O", "O", "O", "O", "O", "O", "O", "O", "O", "O", "O", "O", "O", "O", "O", "O", "O", "O", "O", "O", "O", "O", "O", "O", "O", "O", "O", "O", "O", "O", "O", "Nb", "Nb", "Nb", "Nb", "Nb", "Nb", "Nb", "Nb", "Nb", "Nb", "Nb", "K", "K", "K", "K", "K", "K", "K", "K", "K", "K", "K", "O", "O", "O", "O", "O", "O", "O", "O", "O", "O", "O", "O", "O", "O", "O", "O", "O", "O", "O", "O", "O", "O", "O", "O", "O", "O", "O", "O", "O", "O", "O", "O", "O", "O", "O", "O", "O", "O", "O", "Zr", "Zr", "Zr", "Sn", "Sn", "Sn", "Sn", "Sn", "Sn", "Sn", "Zr", "Zr", "Zr", "Sr", "Sr", "Sr", "Ca", "Ca", "Ca", "Sr", "Sr", "Sr", "Sr", "Ca", "Ca", "Ca"], "cell": [[5.717, 0.0, 0.0], [0.0, 5.717, 0.0], [-0.024706, -0.000634, 48.085952]], "positions": [[1.300553, 1.473248, 47.766288], [1.429242, 1.429255, 7.957947], [1.388846, 1.422113, 15.899333], [4.287742, 1.429245, 7.958517], [4.252861, 1.449716, 15.925557], [1.425093, 4.355607, 47.828692], [1.429258, 4.287755, 7.957947], [1.393995, 4.305768, 15.900458], [4.287758, 4.287745, 7.958517], [4.246192, 4.278955, 15.929493], [0.118669, 0.038775, 1.96661], [0.000413, -3e-06, 9.94779], [0.016884, -0.010596, 17.894997], [2.761693, 2.852788, 2.027482], [2.858087, 2.858497, 9.94779], [2.783021, 2.840469, 17.896436], [1.442022, 1.450108, 4.030187], [1.429242, 1.429255, 11.937633], [1.432008, 1.383159, 19.990111], [4.279736, 1.45654, 3.958709], [4.287742, 1.429245, 11.937063], [4.275162, 1.402277, 19.821152], [1.416839, 4.320585, 4.00965], [1.429258, 4.287755, 11.937633], [1.471824, 4.306904, 19.972475], [4.315854, 4.326771, 3.941089], [4.287758, 4.287745, 11.937063], [4.266788, 4.284776, 19.801021], [-0.013766, 0.010858, 5.969784], [-0.000413, 3e-06, 13.926906], [2.875023, 2.878983, 5.973714], [2.858913, 2.858503, 13.926906], [3.033878, 2.819941, 21.811267], [-0.047384, 0.000401, 0.005937], [0.0, 0.0, 7.958232], [0.155773, 0.008436, 15.909829], [2.8585, 2.8585, 7.958232], [3.007424, 2.866243, 15.916394], [0.015796, -0.155319, 3.991662], [0.0, 0.0, 11.937348], [-0.017133, 0.15493, 19.885162], [2.854918, 2.691237, 3.965866], [2.8585, 2.8585, 11.937348], [2.87857, 3.026021, 19.889998], [2.861566, -0.058782, 1.998084], [2.8585, 6e-06, 9.94779], [2.889587, 0.046143, 17.872288], [-0.000409, 2.808098, 1.996296], [0.0, 2.858506, 9.94779], [0.044284, 2.904344, 17.891304], [2.866255, -0.040387, 5.986271], [2.8585, -6e-06, 13.926906], [-0.001552, 2.819497, 5.986506], [0.0, 2.858494, 13.926906], [0.014795, 2.932923, 21.896342], [1.313986, 1.56072, 23.675097], [1.17284, 1.694579, 31.540889], [1.162942, 1.697895, 39.599173], [4.100695, 1.225883, 24.086439], [4.025169, 1.197876, 32.235588], [4.01052, 1.197408, 40.290917], [4.260151, 1.329558, 0.015188], [1.73036, 4.519422, 23.6862], [1.672825, 4.518636, 31.689159], [1.663455, 4.522511, 39.76459], [4.509997, 4.040681, 24.288348], [4.525155, 4.021933, 32.383859], [4.514919, 4.026065, 40.457365], [4.391343, 4.251466, 0.107372], [0.38465, 0.216033, 25.954809], [0.408294, 0.252169, 33.992858], [0.380236, 0.276466, 42.057914], [2.358951, 2.892632, 25.928251], [2.320048, 2.89288, 33.962568], [2.318381, 2.876058, 42.024781], [1.153111, 1.676978, 28.340338], [1.144925, 1.679961, 36.405059], [1.092253, 1.72274, 44.478914], [4.051588, 1.174143, 27.664341], [4.046024, 1.184528, 35.711979], [4.011554, 1.170074, 43.837043], [1.657353, 4.530456, 28.227324], [1.644368, 4.531789, 36.274558], [1.661828, 4.576769, 44.281165], [4.571018, 4.019261, 27.53318], [4.545467, 4.036356, 35.581478], [4.539464, 4.039349, 43.690047], [5.482294, 5.65287, 21.799879], [5.285514, 5.45949, 29.941222], [5.282098, 5.464148, 37.993678], [5.376866, 5.509925, 46.083428], [3.384964, 2.820494, 29.971883], [3.370344, 2.823437, 38.023969], [3.257563, 2.89027, 46.084695], [0.052493, -0.027714, 23.932427], [-0.009503, -0.000244, 31.962374], [-0.020674, 0.008736, 40.023595], [2.860361, 2.849025, 23.928919], [2.848997, 2.858256, 31.962374], [2.841077, 2.860505, 40.02266], [2.854805, 2.868306, -0.004776], [-0.006967, -0.008055, 27.950496], [-0.013304, -0.000342, 35.993268], [-0.015288, 0.011872, 44.058112], [2.865409, 2.864481, 27.944407], [2.845196, 2.858158, 35.993268], [2.806948, 2.85198, 44.057636], [2.897457, 5.558414, 25.887325], [2.883019, 5.521682, 33.971797], [2.87484, 5.525635, 42.043975], [5.707335, 2.633485, 25.92967], [5.67115, 2.644554, 33.988151], [5.663448, 2.666374, 42.067487], [2.856361, 0.164332, 21.898848], [2.815245, 0.19915, 29.956208], [2.807373, 0.194635, 38.01474], [2.818151, 0.09215, 46.117767], [0.031758, 3.069508, 29.935362], [0.019242, 3.071763, 37.998386], [-0.05452, 3.036953, 46.149364]]}}, "run_times": ["r²SCAN relaxation of a strained layer in the DFT code, 4 runs (20 atoms): 38 to 206 s each on 16 vCPUs (Intel Xeon).", "r²SCAN bands and permittivity of a strained layer in the DFT code, 2 runs (20 atoms): 77 to 190 s each on 16 vCPUs (Intel Xeon).", "r²SCAN, HSE06, dielectric-dependent hybrid and spin–orbit levels of a strained layer in the DFT code, 2 runs (20 atoms): 248 to 596 s each on 16 vCPUs (Intel Xeon).", "r²SCAN relaxation of the superlattice (120 atoms): 289 s on 16 vCPUs (Intel Xeon)."]}